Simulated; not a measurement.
{"formula": "LiRhS2", "space_group": "P-3m1", "property": "phonon spectrum", "method": {"name": "harmonic phonons by finite displacements in r²SCAN", "program": "The DFT code for the forces and phonopy 4.13 for the interpolation, with our own scripts for the force constants and sums", "known_error": "In our tests of r²SCAN on insulators without moments, the highest optical frequency at Γ, without any longitudinal shift, was typically 1.3% from the measured one (91 crystals) and the entropy at 298 K 1.2% (62), with nine in ten within about 6 and 4%, but one soft polar mode was 30% too low."}, "notes": ["The force constants are from frozen waves at 13 distinct wavevectors, on a superlattice that is at least 14 Å across.", "The LO–TO splitting is from Born charges and ε∞ found by perturbation theory with r²SCAN.", "The optical frequencies at Γ are without the shift of the longitudinal modes.", "The sums over the modes are given whether or not the crystal survives to each temperature, and leave out anharmonicity and thermal expansion.", "An instability between the calculated wavevectors could be missed, as could a weak one to a uniform strain.", "The Debye temperature is that of a Debye spectrum with the same mean frequency, and can lie far from the usual one, which rests on the sound waves.", "The dispersion's lines are in the reciprocal axes of the conventional cell, and run from Γ up to the wave that doubles the primitive cell. A point with * is interpolated, which is least sure for the lowest branches, and can make a real mode imaginary. At ζ = 0 the longitudinal modes have their shift for that direction."], "values": {"has_imaginary_modes": false, "highest_frequency_cm-1": 404, "optical_frequencies_at_gamma_cm-1": [178, 178, 261, 297, 297, 309, 321, 321, 324], "highest_longitudinal_frequency_at_gamma_cm-1": 397, "frequencies_at_zone_boundary_cm-1": {"A": [49, 49, 83, 172, 172, 285, 297, 297, 297, 331, 331, 404], "L": [138, 166, 188, 228, 246, 253, 273, 290, 306, 317, 317, 354], "M": [141, 158, 200, 217, 254, 267, 267, 273, 278, 323, 332, 340]}, "dispersion_cm-1": {"(ζ, 0, 0)": {"ζ = 0": [0, 0, 0, 178, 189, 261, 297, 297, 309, 321, 324, 349], "ζ = 1/8*": [35, 49, 84, 182, 197, 253, 291, 300, 317, 319, 326, 353], "ζ = 1/4": [81, 99, 159, 190, 214, 255, 278, 299, 302, 314, 339, 356], "ζ = 3/8*": [124, 141, 197, 207, 242, 263, 268, 276, 289, 319, 336, 349], "ζ = 1/2": [141, 158, 200, 217, 254, 267, 267, 273, 278, 323, 332, 340]}, "(ζ, ζ, 0)": {"ζ = 0": [0, 0, 0, 178, 189, 261, 297, 297, 309, 321, 324, 349], "ζ = 1/6*": [82, 127, 175, 193, 222, 252, 273, 287, 314, 315, 337, 355], "ζ = 1/4": [121, 182, 205, 214, 243, 249, 257, 260, 316, 316, 324, 352], "ζ = 1/3*": [135, 212, 212, 226, 226, 249, 249, 253, 316, 319, 319, 351], "ζ = 1/2": [141, 158, 200, 217, 254, 267, 267, 273, 278, 323, 332, 340]}, "(0, 0, ζ)": {"ζ = 0": [0, 0, 0, 178, 178, 269, 297, 297, 321, 321, 324, 397], "ζ = 1/8*": [19, 19, 32, 177, 177, 270, 297, 297, 321, 323, 323, 398], "ζ = 1/4": [34, 34, 58, 175, 175, 274, 297, 297, 314, 326, 326, 400], "ζ = 3/8*": [45, 45, 76, 173, 173, 280, 297, 297, 304, 330, 330, 403], "ζ = 1/2": [49, 49, 83, 172, 172, 285, 297, 297, 297, 331, 331, 404]}}, "density_of_states": {"bin_width_cm-1": 25, "percent_of_modes": [0, 1, 2, 3, 4, 5, 4, 10, 8, 6, 16, 9, 19, 7, 7, 0, 0]}, "mean_frequency_cm-1": 247, "mean_frequency_by_element_cm-1": {"Li": 244, "Rh": 193, "S": 276}, "debye_temperature_of_the_mean_frequency_K": 475, "widest_gap_cm-1": 0, "zero_point_energy_meV_per_atom": 46.0, "vibrational_free_energy_meV_per_atom": {"50 K": 46, "100 K": 44, "200 K": 33, "298 K": 13, "600 K": -89, "1000 K": -284}, "vibrational_entropy_J_per_K_mol_atoms": {"50 K": 1.1, "100 K": 5.3, "200 K": 15.6, "298 K": 23.8, "600 K": 40.1, "1000 K": 52.6}, "isochoric_heat_capacity_J_per_K_mol_atoms": {"50 K": 2.7, "100 K": 10.2, "200 K": 19.0, "298 K": 22.0, "600 K": 24.2, "1000 K": 24.7}, "isochoric_specific_heat_at_298_K_J_per_g_K": 0.505, "mean_on_site_force_constant_N_per_m": {"Li": 26, "Rh": 267, "S": 154}, "rms_displacement_along_one_axis_at_298_K_Å": {"Li": 0.152, "Rh": 0.069, "S": 0.08}, "rms_displacement_along_one_axis_at_0_K_Å": {"Li": 0.103, "Rh": 0.033, "S": 0.047}, "rms_displacement_by_axis_at_298_K_Å": {"Li": {"c": 0.125, "perpendicular to c": 0.164}, "Rh": {"c": 0.081, "perpendicular to c": 0.062}, "S": {"c": 0.088, "perpendicular to c": 0.075}}}, "structure": {"cell": {"a": 3.562, "c": 5.719}, "sites": [["Li", "1a", 0, 0, 0], ["Rh", "1b", 0, 0, 0.5], ["S", "2d", "1/3", "2/3", 0.286]], "relaxed_in": "r²SCAN", "starting_structure": "a calculated one, made by putting other elements into a structure from the Materials Project or the Crystallography Open Database and relaxing it with the learned potential PET-OMat"}, "ground_state": {"method": "r²SCAN", "program": "dft", "energy_above_hull_meV_per_atom": 0, "magnetic_order": "none"}, "notes_on_the_results": {"notes": ["The zone's boundary is listed only where a wave doubles the cell. The softest mode there has 68% of its kinetic energy on Rh and 32% on S, and moves the atoms mostly perpendicular to c. Rh moves furthest.", "The spectrum has no gap wider than 6 cm⁻¹.", "The remaining notes are on the crystal's structure and ground state.", "At its size, the gap in r²SCAN is typically 20 to 40% too narrow, by our tests, and can be under half the real one."]}, "run_times": {"this_property": ["r²SCAN single point, 19 runs: from 9 s (4 atoms, 576 k-points) to 37 s (8 atoms, 288 k-points) on 4 vCPUs (Intel Xeon), summing to 8.6 min.", "r²SCAN single point, 36 runs (16 atoms, 144 k-points): 10 to 31 s each on 16 vCPUs, summing to 10 min.", "r²SCAN DFPT permittivity and Born charges with their ground state (4 atoms, 450 k-points, further k-points of its own for the field's response): 13 s on 4 vCPUs (Intel Xeon 6975P-C).", "phonopy, phonon spectrum and thermal properties from given force constants (4 atoms): 2 s on 4 vCPUs (AMD EPYC).", "phonopy, phonon density of states from given force constants (4 atoms): 1 s on 4 vCPUs (AMD EPYC).", "phonopy, phonon dispersion from given force constants (4 atoms): 1 s on 4 vCPUs (AMD EPYC).", "Together these used 3.3 vCPU-hours."]}}